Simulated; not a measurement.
{"material": "amorphous Si₆₇H₃₃ at 1.901 g/cm³", "family": "covalent amorphous films", "design": {"base": "Si", "second": "H", "second_percent": 33, "third": null, "third_percent": 0, "fourth": null, "fourth_percent": 0, "packing": 88}, "nominal_atomic_percent": {"H": 33.0, "Si": 67.0}, "method": "One cell of this glass, which learned potentials quenched from the melt and DFT then relaxed. One cell's values scatter about the glass's. Springs hindered gas molecules from forming while it was hot, and where there is Si they also hinder any O from bonding to C or H. The density is an input. So fast a quench leaves far more dangling bonds than a real film has, and the composition may really crystallise or unmix. VASP then calculated the cells in r²SCAN+rVV10 at one k-point, without spin. A cell counts as relaxed if no force is over 0.15 eV/Å. A learned potential proposes how the ions follow a strain or a field, and directions in which it slides are pinned. That can leave one cell's modulus a fifth too high. The moduli are Voigt's averages, an upper bound. Neighbours are counted within 0.4 Å of the sum of their covalent radii but not across four-membered rings, and their means are over the atoms other than hydrogen. The mean bond length averages each kind of bond's median, and leaves out bonds to hydrogen. The formation energy is from the elements' crystals and molecules, whose runs had their own cutoff and k-meshes, with no correction. The electrons' responses are plain r²SCAN's. The spectrum is of independent electrons on a finer mesh, with the empty bands raised by HSE06's shift. The index is at 633 nm, from ε∞ in a finite field, with that spectrum's dispersion. A defect's absorption can pull a cell's index below √ε∞.", "check_against_measurements": {"summary": "Against measurements on deposited films, at their measured densities, this method's mean error, and its root-mean-square error in a change, were: Young's modulus 15% high and 31% (9 cases, and 4 with no value); index 31% high and 76% (10 cases, and 7 with no value); dielectric constant κ 4% low and 23% (13 cases, and 1 with no value). Over amorphous materials of all sorts, they were 1% high and 2% for 50 bond lengths, and 1% high and 13% for 53 coordination numbers. The index did no better than predicting no change. No formation energy or thermal conductivity was compared.", "properties": {"Young's modulus": {"bar": "missed, with an error in a change of 31%, against a bar of 22% and 143% for predicting no change", "least_change_taken_as_resolved": "37%"}, "dielectric constant κ": {"bar": "missed, with an error in a change of 23%, against a bar of 15% and 40% for predicting no change", "least_change_taken_as_resolved": "27%"}, "mean bond length": {"bar": "missed, with an error in a change of 2.7% among films, against a bar of 2% and 22% for predicting no change", "least_change_taken_as_resolved": "4%"}, "mean coordination number": {"bar": "missed, with an error in a change of 13% (15% among films), against a bar of 10% and 69% for predicting no change", "least_change_taken_as_resolved": "17%"}}, "failed": {"refractive index": "an error in a change of 76%, against a bar of 3.5% and 18% for predicting no change"}}, "atoms_in_the_cell": {"H": 44, "Si": 88}, "density_g_per_cm3": 1.901, "youngs_modulus_gpa": 63.849, "mean_coordination": 3.977, "mean_bond_length_angstrom": 2.345, "formation_energy_ev_per_atom": 0.196, "pressure_gpa": 0.73, "static_dielectric_constant": 11.54, "refractive_index": 3.384, "bulk_modulus_gpa": 38.559, "shear_modulus_gpa": 26.082, "electronic_dielectric_constant": 9.723, "hse06_gap_between_levels_at_gamma_ev": 0.645, "failures": [], "structure_from_the_learned_potential": {"cubic_cell_side_angstrom": 13.001, "positions_angstrom": {"H": [[12.071, 11.51, 2.193], [3.944, 0.174, 4.74], [10.766, 12.514, 8.293], [7.172, 0.384, 3.037], [6.597, 8.912, 1.608], [5.621, 2.099, 7.515], [4.182, 12.544, 7.427], [3.317, 10.941, 4.527], [4.838, 12.452, 10.533], [5.35, 1.522, 4.007], [2.471, 0.457, 10.993], [4.47, 12.476, 0.646], [0.07, 1.007, 9.633], [6.036, 11.114, 7.003], [1.34, 11.974, 8.057], [8.703, 12.366, 3.074], [10.799, 10.232, 3.574], [7.527, 11.361, 9.014], [4.957, 9.492, 3.438], [4.184, 7.309, 4.699], [8.34, 2.193, 8.529], [3.625, 1.607, 6.461], [2.607, 12.108, 12.907], [1.316, 3.343, 8.581], [10.0, 1.275, 4.244], [10.69, 2.286, 6.521], [10.334, 1.676, 9.243], [2.833, 9.401, 5.665], [8.437, 10.354, 7.074], [8.604, 0.38, 10.071], [0.157, 9.727, 5.393], [9.85, 7.849, 6.988], [1.137, 10.185, 3.752], [7.029, 0.499, 0.428], [0.304, 0.337, 6.782], [9.328, 2.76, 5.114], [3.593, 1.457, 9.401], [8.523, 9.964, 11.031], [6.797, 10.948, 2.881], [1.967, 12.335, 5.804], [6.624, 9.184, 6.486], [5.334, 7.045, 2.529], [6.505, 1.83, 11.419], [4.035, 11.487, 2.475]], "Si": [[2.327, 4.072, 7.746], [0.483, 1.585, 5.995], [9.105, 4.218, 5.172], [7.805, 10.851, 12.004], [10.437, 5.248, 3.268], [2.936, 1.963, 2.053], [1.827, 9.196, 2.875], [5.212, 2.198, 12.07], [1.349, 10.508, 8.345], [3.551, 7.409, 7.719], [1.062, 7.104, 3.562], [4.731, 11.187, 7.696], [0.84, 9.507, 0.802], [3.269, 5.329, 0.677], [11.766, 7.279, 2.792], [10.007, 7.846, 10.752], [1.582, 0.157, 2.718], [12.682, 12.734, 12.217], [11.916, 3.127, 6.635], [12.285, 5.849, 12.659], [10.524, 9.361, 12.445], [12.13, 8.837, 6.008], [5.878, 3.57, 7.575], [10.049, 5.84, 11.877], [5.353, 4.21, 0.248], [3.98, 10.008, 2.453], [8.36, 8.358, 4.064], [12.745, 1.702, 10.925], [4.923, 6.722, 5.858], [8.159, 8.171, 9.405], [2.271, 5.194, 2.945], [0.024, 1.539, 3.723], [0.189, 6.757, 5.676], [5.364, 4.47, 5.341], [8.489, 5.87, 0.588], [9.114, 10.48, 0.918], [2.41, 10.403, 10.409], [12.909, 6.112, 9.073], [9.569, 12.616, 1.888], [8.401, 6.38, 2.862], [8.46, 0.91, 0.287], [8.53, 10.364, 8.561], [10.703, 11.183, 8.97], [12.583, 4.036, 1.116], [10.827, 1.278, 3.007], [1.579, 3.092, 11.28], [2.766, 12.302, 4.561], [7.951, 3.613, 8.759], [11.421, 4.408, 8.482], [6.092, 1.336, 2.732], [10.834, 2.784, 10.105], [5.79, 9.75, 11.592], [3.499, 3.534, 4.052], [0.231, 11.78, 1.295], [12.053, 4.801, 4.999], [9.347, 4.902, 7.436], [12.208, 9.607, 8.216], [0.845, 5.306, 11.001], [10.657, 8.878, 4.2], [10.972, 11.449, 11.286], [6.789, 3.418, 1.993], [2.589, 2.571, 5.998], [3.67, 2.574, 10.382], [0.359, 3.87, 3.285], [8.599, 3.297, 0.429], [7.005, 7.86, 5.932], [3.106, 9.605, 7.113], [7.532, 9.741, 2.422], [4.257, 4.362, 9.03], [4.326, 9.197, 0.319], [6.455, 6.202, 12.587], [1.551, 6.216, 7.436], [8.97, 12.753, 11.369], [10.496, 3.302, 1.824], [8.637, 7.096, 7.43], [1.871, 12.258, 11.623], [2.663, 6.578, 11.624], [12.071, 8.022, 0.587], [12.157, 8.097, 9.947], [4.277, 6.592, 9.814], [1.74, 3.309, 0.556], [2.334, 8.849, 12.14], [4.638, 11.053, 10.042], [8.998, 3.879, 11.063], [7.198, 4.685, 3.903], [6.237, 7.601, 10.678], [4.7, 0.909, 0.942], [4.906, 7.084, 1.097]]}}, "structure_relaxed_by_dft": {"cubic_cell_side_angstrom": 13.001, "positions_angstrom": {"H": [[12.163, 11.509, 2.265], [4.023, 0.127, 4.699], [10.835, 12.463, 8.281], [7.333, 0.52, 3.045], [6.526, 8.963, 1.734], [5.58, 2.093, 7.506], [4.07, 12.508, 7.435], [3.222, 10.92, 4.56], [4.811, 12.487, 10.537], [5.432, 1.597, 3.996], [2.317, 0.436, 10.727], [4.551, 12.488, 0.649], [0.072, 1.115, 9.724], [6.011, 11.174, 6.991], [1.338, 11.95, 8.036], [8.778, 12.278, 3.1], [10.818, 10.233, 3.605], [7.549, 11.296, 8.944], [4.931, 9.56, 3.47], [4.138, 7.322, 4.694], [8.291, 2.147, 8.635], [3.597, 1.572, 6.379], [2.667, 12.317, 12.794], [1.302, 3.284, 8.591], [9.974, 1.264, 4.159], [10.616, 2.278, 6.498], [10.348, 1.667, 9.351], [2.828, 9.363, 5.659], [8.539, 10.234, 7.037], [8.614, 0.309, 10.085], [0.196, 9.74, 5.434], [9.826, 7.781, 6.978], [1.049, 10.142, 3.722], [7.028, 0.247, 0.471], [0.272, 0.367, 6.8], [9.429, 2.821, 4.895], [3.575, 1.476, 9.429], [8.53, 9.801, 11.056], [6.853, 11.009, 2.953], [1.981, 12.45, 5.82], [6.545, 9.14, 6.643], [5.287, 7.07, 2.558], [6.54, 1.79, 11.386], [3.966, 11.55, 2.498]], "Si": [[2.308, 4.021, 7.751], [0.436, 1.594, 5.976], [9.106, 4.247, 5.124], [7.825, 10.729, 11.996], [10.425, 5.289, 3.098], [3.008, 1.948, 2.066], [1.815, 9.203, 2.849], [5.279, 2.214, 12.072], [1.34, 10.481, 8.328], [3.516, 7.37, 7.72], [1.063, 7.091, 3.497], [4.704, 11.178, 7.693], [0.844, 9.511, 0.772], [3.389, 5.379, 0.59], [11.749, 7.311, 2.77], [10.09, 7.742, 10.715], [1.613, 0.164, 2.716], [12.658, 12.72, 12.221], [11.842, 3.12, 6.617], [12.241, 5.857, 12.668], [10.505, 9.278, 12.426], [12.167, 8.822, 6.016], [5.849, 3.564, 7.588], [9.947, 5.834, 12.03], [5.481, 4.278, 0.183], [3.958, 10.063, 2.465], [8.345, 8.378, 4.165], [12.729, 1.763, 11.044], [4.881, 6.715, 5.847], [8.201, 8.134, 9.442], [2.23, 5.143, 2.861], [0.003, 1.532, 3.696], [0.199, 6.735, 5.625], [5.364, 4.472, 5.33], [8.59, 6.98, 0.585], [9.127, 10.348, 0.938], [2.4, 10.408, 10.395], [12.888, 6.085, 9.054], [9.627, 12.492, 1.891], [8.385, 6.461, 2.863], [8.446, 0.706, 0.306], [8.575, 10.302, 8.532], [10.741, 11.133, 8.963], [12.561, 4.053, 1.12], [10.811, 1.269, 2.923], [1.61, 3.132, 11.369], [2.785, 12.322, 4.581], [7.904, 3.579, 8.817], [11.388, 4.39, 8.488], [6.189, 1.4, 2.725], [10.816, 2.822, 10.176], [5.769, 9.752, 11.579], [3.497, 3.508, 4.029], [0.263, 11.79, 1.29], [11.925, 4.836, 4.995], [9.299, 4.848, 7.449], [12.224, 9.521, 8.24], [0.812, 5.309, 11.001], [10.653, 8.881, 4.234], [10.991, 11.376, 11.286], [6.868, 3.482, 1.94], [2.561, 2.563, 5.973], [3.683, 2.585, 10.422], [0.273, 3.864, 3.299], [8.575, 3.009, 0.345], [6.959, 7.859, 6.005], [3.101, 9.57, 7.109], [7.529, 9.759, 2.495], [4.231, 4.363, 9.041], [4.308, 9.267, 0.323], [6.569, 6.328, 12.661], [1.528, 6.154, 7.408], [8.968, 12.623, 11.357], [10.463, 3.289, 1.711], [8.607, 7.046, 7.458], [1.841, 12.299, 11.549], [2.642, 6.591, 11.602], [12.078, 8.031, 0.58], [12.288, 8.076, 10.037], [4.272, 6.587, 9.813], [1.771, 3.345, 0.659], [2.338, 8.862, 12.122], [4.626, 11.083, 10.041], [8.955, 3.883, 11.14], [7.187, 4.745, 3.881], [6.237, 7.592, 10.683], [4.79, 0.921, 0.952], [4.912, 7.158, 1.109]]}}, "run_times": ["melt and quenches on learned NEPs in LAMMPS, and an anneal on PET-MAD-S 1.6, 6 runs (128 to 132 atoms): 7,434 to 8,488 s each on 4 vCPUs (AMD EPYC).", "r²SCAN+rVV10 relaxation in VASP, 6 runs (128 to 132 atoms): 387 to 1,343 s each on 16 vCPUs (AMD EPYC, Intel Xeon).", "r²SCAN response to a field in VASP, 3 runs (128 to 132 atoms): 554 to 1,686 s each on 16 vCPUs (AMD EPYC, Intel Xeon).", "r²SCAN+rVV10 force constants in VASP, 3 runs (128 to 132 atoms): 278 to 1,296 s each on 16 vCPUs (AMD EPYC, Intel Xeon).", "r²SCAN+rVV10 elastic constants in VASP, 6 runs (128 to 132 atoms): 697 to 3,019 s each on 16 vCPUs (AMD EPYC).", "HSE06 levels in VASP, 4 runs (128 to 132 atoms): 87 to 153 s each on 16 vCPUs (AMD EPYC).", "r²SCAN optical spectrum in VASP, 4 runs (128 to 132 atoms): 312 to 379 s each on 16 vCPUs (AMD EPYC).", "r²SCAN response to a field in VASP (again, by damped steps, as the Born charges had missed their sum rule) (132 atoms): 3,587 s on 16 vCPUs (AMD EPYC).", "r²SCAN response to a field in VASP, with no result: 95 s on 16 vCPUs (AMD EPYC)."]}